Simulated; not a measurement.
{"formula": "Ba2GdInSe5", "space_group": "Cmc2_1", "property": "relaxed structure and ground state", "method": {"name": "PBE", "program": "dft", "in_general": "The crystal is relaxed with density functional theory in a plane-wave PAW code, using PBE, a GGA functional, with spin. DFT starts from a learned potential's guess (PET-MAD or PET-OMat) where that lies near the starting structure, and from the starting structure too where the guess goes far. A few collinear magnetic orders are tried wherever a moment survives, and the relaxation keeps the starting symmetry unless such an order lowers it. All this is at 0 K, for perfectly ordered crystals, without zero-point energy, spin–orbit coupling, a Hubbard U or long-range dispersion forces."}, "values": {"volume_Å3_per_atom": 30.97, "density_g_per_cm3": 5.61, "formation_energy_eV_per_atom": -1.653, "band_gap_eV": 1.15, "least_direct_gap_eV": 1.15, "magnetic_order": "antiferromagnetic", "net_spin_moment_μB_per_formula_unit": 0.0, "largest_atomic_spin_moment_μB": 6.89}, "structure": {"cell": {"a": 4.321, "b": 19.174, "c": 13.458}, "sites": [["Ba", "4a", 0, 0.1177, 0], ["Ba", "4a", 0, 0.1312, 0.3658], ["Gd", "4a", 0, 0.2103, 0.6623], ["In", "4a", 0, 0.4461, 0.2438], ["Se", "4a", 0, 0.0503, 0.6296], ["Se", "4a", 0, 0.2911, 0.021], ["Se", "4a", 0, 0.3129, 0.3121], ["Se", "4a", 0, 0.3557, 0.6798], ["Se", "4a", 0, 0.4956, 0.9144]], "relaxed_in": "PBE", "starting_structure": "a measured one from the Crystallography Open Database", "before_relaxation": {"space_group": "Cmc2_1", "cell": {"a": 4.269, "b": 18.79, "c": 13.269}, "sites": [["Ba", "4a", 0, 0.1166, 0], ["Ba", "4a", 0, 0.1319, 0.3678], ["Gd", "4a", 0, 0.2109, 0.664], ["In", "4a", 0, 0.4485, 0.2447], ["Se", "4a", 0, 0.0491, 0.6321], ["Se", "4a", 0, 0.2909, 0.0217], ["Se", "4a", 0, 0.3138, 0.314], ["Se", "4a", 0, 0.3581, 0.6814], ["Se", "4a", 0, 0.495, 0.9157]]}}, "measured": ["Measured at 153 K: a = 4.269 Å, b = 18.790 Å and c = 13.269 Å (Yin et al., Inorganic Chemistry, 2012; COD 4329521). The relaxed volume is 4.8% larger. In the measured cell, the relaxed fractional coordinates put every atom within 0.05 Å of its measured place."], "notes_on_the_results": {"notes": ["Relaxed Ba₂GdInSe₅: space group Cmc2_1, 18 atoms in the primitive cell, 30.97 Å³ per atom, 5.61 g/cm³", "Neighbours: Ba1 and Ba2 have 8 Se at 3.28 to 3.87 Å. Gd has 6 Se at 2.80 to 3.10 Å [GdSe₆ octahedron, uneven bonds, angles 84 to 97°]. In has 4 Se (1 at 2.55, 2 at 2.65 and 1 at 2.72 Å) [InSe₄, with angles of 96, 103, 109 and 121°]. Se1 has 2 In at 2.65 Å (109° apart), 1 Gd at 3.10 Å and 2 Ba at 3.66 and 3.87 Å. Se2 has 2 Gd at 2.88 Å (97° apart) and 3 Ba (1 at 3.34 and 2 at 3.35 Å). Se3 has 1 In at 2.72 Å, 2 Gd at 2.99 Å and 3 Ba (1 at 3.56 and 2 at 3.58 Å). Se4 has 1 Gd at 2.80 Å and 4 Ba (2 at 3.28 and 2 at 3.32 Å). Se5 has 1 In at 2.55 Å and 4 Ba (2 at 3.32 and 2 at 3.39 Å). The shortest Gd–In distance is 3.86 Å.", "Formation energy: −1.653 eV per atom, from bcc Ba (space group Im-3m), hcp Gd (space group P6_3/mmc, antiferromagnetic in PBE, unlike the real metal), tetragonal In (space group I4/mmm) and trigonal Se (space group P3_121).", "Magnetism: antiferromagnetic, with no net moment. Spins are opposed in all of the Gd–Gd pairs at 4.32 Å. The spins form (110) layers 1.8 to 2.4 Å apart, two up and two down. The moments within atomic spheres, whose radii are about 0.4 of each atom's shortest bond and so grow with it, are Gd ±6.89 μB.", "This is the lowest state found from seven collinear starts. On the structure relaxed from parallel spins, rougher runs with fewer k-points give the states these energies in meV per Gd, by the share of Gd–Gd pairs that are opposed: this order (all at 4.32 Å, half at 7.23 Å and half at 9.83 Å), −2.1; none at 4.32 Å, all at 7.23 Å and none at 9.83 Å, −0.3; none at 4.32 Å, half at 7.23 Å and all at 9.83 Å, −0.3; none at 4.32 Å, all at 7.23 Å and all at 9.83 Å, −0.1; parallel, 0. With the full k-points, and relaxed only where that promised a gain, this state lies 1.9 meV per Gd below parallel spins. Relaxing this order promised next to no gain, so its structure is the one to which the parallel start relaxed. The list leaves out further states, from −0.1 up.", "Band gap (PBE): 1.15 eV, direct. That is in the zone of the magnetic cell, which is twice as large as the crystal's primitive cell and folds its bands."]}, "run_times": {"this_calculation": ["PBE single point, 9 runs (spin-polarised): from 16 s (18 atoms, 10 k-points, light settings) to 37 s (18 atoms, 20 k-points, light settings) on 4 vCPUs, summing to 4.0 min.", "PBE single point, 4 runs (spin-polarised): from 13 s (36 atoms, 10 k-points, light settings) to 38 s (36 atoms, 40 k-points) on 16 vCPUs (AMD EPYC), summing to 89 s.", "PBE relaxation (18 atoms, 20 k-points, spin-polarised, 6 steps): 26 s on 16 vCPUs (AMD EPYC).", "PBE single point with band energies, 2 runs (36 atoms, 40 k-points, spin-polarised): 53 s (bands at 7 k-points) and 3.2 min (bands at 64 k-points) on 16 vCPUs (AMD EPYC).", "Together these used 1.9 vCPU-hours."]}}